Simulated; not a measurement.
{"material": "amorphous Co₈₁Ta₁₉", "nominal_atomic_percent": {"Co": 81.0, "Ta": 19.0}, "how_its_cells_were_made": "The learned potential PET-OMat-S 1.0 cooled 4 melts of about 100 atoms (starting temperature 1800 to 2100 K) at 14 to 49 K/ps, with its pressure corrected to DFT's, to 45% of their starting temperature, and then to 300 K in a few ps. VASP, in r²SCAN at one k-point, with collinear spin from a ferromagnetic start, then relaxed each glass's atoms and volume at 0 K. So fast a quench leaves more disorder than a real glass has, and the composition may really crystallise or unmix.", "cell": "Number 2 of 4. One cell's values scatter about the glass's.", "atoms_in_the_cell": {"Co": 81, "Ta": 19}, "structure": {"method": "A learned potential's quench, relaxed in r²SCAN by VASP.", "cubic_cell_side_angstrom": 10.673, "positions_angstrom": {"Co": [[9.21, 1.85, 1.07], [2.39, 10.52, 9.75], [5.02, 7.32, 6.24], [1.4, 5.14, 0.35], [5.04, 5.12, 5.19], [7.82, 5.29, 0.44], [1.44, 8.12, 10.04], [3.11, 4.46, 9.41], [3.5, 6.87, 9.89], [7.87, 6.53, 9.03], [8.5, 6.39, 2.82], [8.09, 0.73, 9.86], [6.17, 7.1, 0.13], [4.01, 5.51, 1.08], [9.84, 8.85, 6.15], [6.14, 5.72, 7.4], [2.04, 4.95, 2.68], [0.21, 6.85, 2.19], [5.74, 1.25, 6.67], [6.89, 10.26, 8.22], [5.79, 3.47, 1.18], [8.5, 4.34, 4.39], [9.81, 4.03, 0.17], [1.21, 7.71, 6.5], [9.44, 3.49, 6.72], [2.76, 4.38, 5.2], [9.4, 2.17, 3.45], [5.42, 7.87, 8.68], [9.5, 8.67, 2.66], [4.65, 1.78, 2.67], [5.16, 9.66, 6.54], [4.28, 4.16, 3.17], [7.45, 10.24, 5.77], [10.19, 4.73, 2.38], [6.81, 1.25, 1.47], [2.39, 7.16, 1.56], [9.74, 2.44, 8.98], [4.84, 7.73, 1.78], [10.55, 1.73, 5.93], [0.84, 9.09, 1.29], [1.42, 6.29, 8.68], [3.07, 2.02, 9.3], [7.04, 6.3, 5.0], [10.15, 4.85, 8.68], [9.61, 10.57, 4.64], [5.09, 10.18, 2.31], [1.34, 10.3, 6.11], [7.86, 4.22, 8.63], [3.16, 8.36, 5.26], [2.58, 2.59, 3.47], [1.69, 6.47, 4.51], [7.77, 10.57, 3.16], [4.69, 10.45, 8.9], [8.55, 5.58, 6.8], [1.03, 2.78, 10.18], [1.15, 1.01, 8.02], [3.15, 8.92, 2.84], [7.07, 8.42, 2.21], [6.47, 3.07, 3.66], [3.7, 9.05, 0.22], [8.08, 3.7, 2.09], [8.52, 7.51, 0.72], [8.13, 1.78, 5.31], [10.36, 0.25, 2.33], [4.16, 3.43, 7.29], [10.24, 6.52, 10.35], [8.66, 10.02, 0.98], [0.99, 1.06, 4.0], [3.48, 0.89, 7.24], [3.9, 6.52, 3.64], [5.99, 0.8, 4.33], [0.56, 9.29, 8.25], [8.13, 8.41, 4.42], [0.72, 2.65, 1.9], [7.71, 1.98, 7.83], [7.59, 2.93, 10.42], [4.47, 0.9, 0.4], [4.49, 2.61, 5.07], [9.99, 7.12, 7.81], [2.2, 2.05, 5.8], [0.59, 5.41, 6.51]], "Ta": [[6.74, 3.64, 6.26], [3.06, 8.84, 7.84], [9.82, 6.61, 4.88], [3.49, 0.11, 4.61], [5.63, 8.63, 4.25], [5.57, 4.99, 9.68], [1.47, 3.5, 7.65], [6.28, 9.69, 0.06], [9.37, 0.23, 7.46], [8.98, 8.85, 9.37], [0.42, 3.79, 4.54], [0.97, 8.97, 3.97], [2.35, 0.42, 1.78], [3.33, 5.91, 7.19], [5.56, 2.12, 9.15], [7.46, 8.02, 6.94], [0.03, 0.34, 10.27], [6.21, 5.66, 2.57], [3.22, 3.15, 0.93]]}}, "density": {"method": "The volume that VASP's r²SCAN gave after the learned potential's quench.", "known_error": "Against 31 measured amorphous metals it was 3% high on average, and its root-mean-square error in a change was 9%.", "g_per_cm3": 11.2}}